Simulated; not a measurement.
{"series": "Mg adatoms on TiN(111), with different endings", "what_changes": "the surface's ending", "about": "These values are gathered from the members' own records, and the series may have further members that aren't given here. A pair of members is compared in the methods that have both. The methods disagree on it if two put it in opposite orders, each by more than any stated margin, and it's otherwise too close to tell if one is within that margin. Signs are counted likewise. A percentage is null where the mean size is within the margin. Agreement between methods doesn't show that they're right.", "quantities": [{"quantity": "adsorption energy, in eV", "methods_and_checks": ["Plane-wave PAW in the DFT code. Sites and paths were searched on a learned potential that was corrected to each member's first method, and were converged in every semilocal one, while any hybrid's values are single points. An adsorption energy is from the clean slab and the free atom, and is negative where the atom binds. Against 26 measured adsorption energies of metal atoms, nearly all on metals, r²SCAN+rVV10's median error is 26% (0.53 eV; always guessing the measured median gives 15%), and it binds too strongly in 21. That misses our mark of 10%."], "members": [{"member": "TiN(111), with a full layer of F in the places of the next N", "note": "Its own record lists a doubt.", "r²SCAN+rVV10": -0.201, "rev-vdW-DF2": -0.15, "RPBE": -0.029}, {"member": "TiN(111), with a full layer of NH in the places of the next N", "note": "Its own record lists a doubt, and the adatom is only metastable on the surface. The search's lowest site opens no bond of the surface's caps. A separate start, with the atom inside one of the surface's bonds to H, ended with one N–H bond open, 0.52 eV lower in r²SCAN+rVV10. So any barriers are those of a metastable adatom, and the barrier to that reaction wasn't calculated. Any adsorption energy in this series is that of the opened structure.", "r²SCAN+rVV10": -2.191, "rev-vdW-DF2": -1.787, "RPBE": -1.459}, {"member": "TiN(111), with a full layer of O in the places of the next N", "r²SCAN+rVV10": -2.765, "rev-vdW-DF2": -2.517, "RPBE": -2.04}, {"member": "bare TiN(111), ending in Ti", "note": "Its own record lists a doubt.", "rev-vdW-DF2": -1.869, "r²SCAN+rVV10": -2.185, "RPBE": -1.641}], "agreement": {"margin": 0.02, "all methods": {"on_each_member's_sign": {"agree": 4, "disagree": 0}, "on_each_pair's_order": {"agree": 5, "disagree": 0, "too_close_to_tell": 1}}, "rev-vdW-DF2 against r²SCAN+rVV10": {"on_each_member's_sign": {"agree": 4, "disagree": 0}, "on_each_pair's_order": {"agree": 5, "disagree": 0, "too_close_to_tell": 1}, "mean_difference": 0.255, "mean_absolute_difference_as_percent_of_the_mean_size": 13.9, "mean_absolute_difference_in_changes_between_members_as_percent_of_their_mean_size": 14.6}, "RPBE against r²SCAN+rVV10": {"on_each_member's_sign": {"agree": 4, "disagree": 0}, "on_each_pair's_order": {"agree": 5, "disagree": 0, "too_close_to_tell": 1}, "mean_difference": 0.543, "mean_absolute_difference_as_percent_of_the_mean_size": 29.6, "mean_absolute_difference_in_changes_between_members_as_percent_of_their_mean_size": 24.2}}}, {"quantity": "barrier for hopping, in the easiest direction, in eV", "methods_and_checks": ["Plane-wave PAW in the DFT code. Sites and paths were searched on a learned potential that was corrected to each member's first method, and were converged in every semilocal one, while any hybrid's values are single points. A barrier for hopping is the highest saddle on the lowest route that was found from the adatom's lowest site to a copy of it, less that site's energy. On flat faces, mostly of metals, r²SCAN+rVV10's barriers have a median error of 26% against 87 measurements, which misses our mark of 20%. Only 9 of them weren't on metals."], "members": [{"member": "TiN(111), with a full layer of NH in the places of the next N", "note": "Its own record lists a doubt, and the adatom is only metastable on the surface. The search's lowest site opens no bond of the surface's caps. A separate start, with the atom inside one of the surface's bonds to H, ended with one N–H bond open, 0.52 eV lower in r²SCAN+rVV10. So any barriers are those of a metastable adatom, and the barrier to that reaction wasn't calculated. Any adsorption energy in this series is that of the opened structure.", "r²SCAN+rVV10": 0.605, "rev-vdW-DF2": 0.589, "RPBE": 0.54}, {"member": "TiN(111), with a full layer of O in the places of the next N", "r²SCAN+rVV10": 0.684, "rev-vdW-DF2": 0.611, "RPBE": 0.592}, {"member": "bare TiN(111), ending in Ti", "note": "Its own record lists a doubt.", "rev-vdW-DF2": 0.05, "r²SCAN+rVV10": 0.035, "RPBE": 0.05}], "agreement": {"margin": 0.02, "all methods": {"on_each_member's_sign": {"agree": 3, "disagree": 0}, "on_each_pair's_order": {"agree": 3, "disagree": 0}}, "rev-vdW-DF2 against r²SCAN+rVV10": {"on_each_member's_sign": {"agree": 3, "disagree": 0}, "on_each_pair's_order": {"agree": 3, "disagree": 0}, "mean_difference": -0.0247, "mean_absolute_difference_as_percent_of_the_mean_size": 7.9, "mean_absolute_difference_in_changes_between_members_as_percent_of_their_mean_size": 13.6}, "RPBE against r²SCAN+rVV10": {"on_each_member's_sign": {"agree": 3, "disagree": 0}, "on_each_pair's_order": {"agree": 3, "disagree": 0}, "mean_difference": -0.0473, "mean_absolute_difference_as_percent_of_the_mean_size": 13.0, "mean_absolute_difference_in_changes_between_members_as_percent_of_their_mean_size": 16.5}}}]}